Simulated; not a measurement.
{"formula": "Ca3VN3", "space_group": "Cmcm", "property": "point defect", "of": {"defect": "N vacancy", "site": ["N", "8g", 0.1928, 0.6241, 0.25]}, "method": {"name": "r²SCAN supercell at one k-point, searched from several starting structures in PBEsol, corrected for its size, and set against HSE06's band edges", "program": "VASP 6.6.1, with our DFT code for the band edges and the permittivity, and pydefect 0.10.1 for the correction", "known_error": "Seven anion vacancies' levels were 0.6 eV from measured ones on average; formation energies were 0.5 eV off for Schottky and Frenkel pairs, nearly all in halides, and a like calculation of neutral oxygen vacancies was 0.8 eV off."}, "notes": ["Charges from +3 to −1 were calculated, in a supercell of 56 atoms whose images lie 9.9 Å apart. There, at one mean-value k-point, away from Γ, VASP relaxed nine defect structures with PBEsol, and then, with r²SCAN, the best at each charge that the defect held. A relaxation stops, often at its first step in the second functional, once it is predicted to gain under 4 meV more in the first or 8 meV in the second, and that gain is counted. One that runs out of steps may have up to 50 meV left. The size correction (after Kumagai and Oba) uses a static permittivity of 14 to 20 by axis. Of two sites it is on the one that is lowest at a charge of +1, by 0.50 eV in PBEsol. Its other charges were started only there, and on another site its levels may differ."], "values": {"host_band_gap_eV": 1.88, "stable_charges": [2, 1, 0], "transition_levels": [{"charges": "+2/+1", "above_valence_band_eV": 0.31, "below_conduction_band_eV": 1.58}, {"charges": "+1/0", "above_valence_band_eV": 1.2, "below_conduction_band_eV": 0.69}], "formation_energy_with_fermi_level_at_valence_band_top_eV": {"+3": 0.1, "+2": -0.32, "+1": -0.01, "0": 1.19, "-1": 3.39}, "formation_energy_with_fermi_level_in_mid_gap_eV": 0.93, "growth_for_these_energies": {"favours_the_defect": "most", "chemical_potentials_from_elements_at_0_K_eV": {"N": -2.88}, "in_equilibrium_with": ["elemental Ca", "solid V₂N from the Materials Project"]}, "opposite_growth": {"chemical_potentials_from_elements_at_0_K_eV": {"N": -2.28}, "in_equilibrium_with": ["solid Ca₅VN₅ from the Materials Project", "solid Ca₂VN₃ from the Materials Project"], "adds_to_formation_energy_eV": 0.61}, "unpaired_electrons": {"+2": 1, "+1": 2, "0": 1}, "capture_of_a_carrier": {"charge_before": 0, "captures": "hole", "zero_phonon_line_eV": 1.2, "relaxation_energy_eV": 0.31, "mean_phonon_energy_meV": 53, "huang_rhys_factor": 5.8, "classical_barrier_to_nonradiative_capture_eV": 0.64, "emission_peak_if_radiative_eV": 0.89, "emission_width_at_300_K_eV": 0.34}}, "structure": {"cell": {"a": 8.49, "b": 10.329, "c": 5.053}, "sites": [["Ca", "4c", 0, 0.1083, 0.25], ["Ca", "8g", 0.2138, 0.3848, 0.25], ["V", "4c", 0, 0.6973, 0.25], ["N", "4c", 0, 0.8728, 0.25], ["N", "8g", 0.1928, 0.6241, 0.25]], "relaxed_in": "r²SCAN", "starting_structure": "a measured one from the Crystallography Open Database"}, "ground_state": {"method": "r²SCAN", "program": "our DFT code", "energy_above_hull_meV_per_atom": 0, "magnetic_order": "none"}, "notes_on_the_results": {"notes": ["Aligned by the mean electrostatic potential, HSE06's valence-band top lies 0.51 eV below r²SCAN's, and its conduction-band bottom 0.31 eV above r²SCAN's, whose gap is 1.06 eV with the supercell's settings. Unless it is said below, a deep level stays put while those edges move, so its depth changes by that edge's shift.", "No negative state was found to be stable in the gap (though the crossing (0/−1) lies only 0.32 eV inside the conduction band).", "At a charge of +1, with two unpaired electrons and 74% of the atoms' spin on one V, its nearest V (at first 1.80 Å away) moves about 0.1 Å outwards. At a charge of 0, with one unpaired electron and 73% of the atoms' spin on one V, its nearest V (at first 1.80 Å away) moves about 0.1 Å outwards. At a charge of +2, with one unpaired electron and 63% of the atoms' spin on one V, its nearest V (at first 1.80 Å away) moves about 0.1 Å outwards.", "At a charge of 0 the defect can capture a hole from the valence-band top, which frees 1.20 eV. The atoms then move, by 1.1 amu^½ Å in mass-weighted distance, and give 0.31 eV to phonons, so the emission peaks at 0.89 eV. Of that relaxation, 0.16 eV is the correction for the cell's size, mostly for the ions' polarisation beyond it. The motion and its forces are only those within the cell. By the forces that set off that motion, the phonons' mean energy is 53 meV, and so the Huang–Rhys factor is 5.8. That makes the band 0.30 eV wide at half its height in the cold, and 0.34 eV at 300 K. The two states' parabolas cross 0.64 eV up, which is the classical barrier to capture without light. Any error in HSE06's gap passes into these energies. Stiff modes rule the phonons' mean energy, so the Huang–Rhys factor is a lower bound. In our tests in GaN, this method's emission peaks were 0.15 to 0.9 eV too low.", "N₂ is taken as no richer than at 1000 K and 1 bar, and all else is at 0 K. With the Fermi level less than 0.16 eV above the valence-band top its energy is below zero, so it would form until it had pushed the Fermi level back.", "At a charge of +3, where it isn't stable, the last carriers may be the band's own, which only so small a cell holds near the defect. The level (+2/+1) lies inside r²SCAN's own valence band, and would leave the gap if it moved with that edge to HSE06's. Each charge's spin was chosen at a k-point that splits degenerate levels, and in PBEsol unless another came close there, so a higher one may be the true one.", "The remaining notes are on the crystal's structure and ground state.", "At its size, the gap in r²SCAN is typically 20 to 40% too narrow, by our tests, and can be under half the real one."]}, "run_times": {"this_property": ["Our DFT code, r²SCAN single point (14 atoms, 48 k-points): 7 s on 4 vCPUs (AMD EPYC).", "Our DFT code, HSE06 single point with band energies (14 atoms, 64 k-points, bands at 2 k-points): 77 s on 16 vCPUs (AMD EPYC).", "Our DFT code, r²SCAN single point with band energies (14 atoms, 90 k-points, bands at 4 k-points): 14 s on 4 vCPUs (AMD EPYC).", "Our DFT code, r²SCAN DFPT Γ-point phonons, permittivity and Born charges with their ground state (14 atoms, 90 k-points, 432-point k-mesh for the density and further k-points of its own for the field's response): 1.8 min on 16 vCPUs (AMD EPYC).", "pydefect, finite-size charge corrections, 13 runs: 2 to 3 s each on 4 vCPUs, summing to 30 s.", "Its runs, timed or not, include those on the perfect crystal, and any on an element, but not those behind its hull of competing phases."]}}